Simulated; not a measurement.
{"formula": "CaMoO4", "space_group": "I4_1/a", "property": "barrier to an ion's migration", "of": {"ion": "Ca", "charge": 2, "mechanism": "interstitial", "path": "the easiest"}, "method": {"name": "r²SCAN in a supercell, on paths from nudged elastic bands in the learned potential PET-MAD", "program": "The DFT code, with UPET 0.3.1 and ASE 3.30 for the paths", "known_error": "For insulators' own interstitials we have compared only four barriers with measurements, and plain r²SCAN was 0.2 to 0.4 eV too low for F in three fluorites, and 0.06 for Ag in AgBr."}, "notes": ["The barrier is the least energy, above the lowest form of one isolated interstitial, at which the hops that were found join into an endless path. The energy to make the interstitial, its binding to other defects, and zero-point motion are left out.", "The supercell has 96 atoms and repeats every 10.5 Å, with the crystal's lattice held. The interstitial is made by adding Ca²⁺, against a uniform background charge, so no polaron goes with it.", "The potential's own values, the hops' lengths and the size corrections come from structures that the learned potential PET-MAD relaxed and DFT didn't. The potential was trained on r²SCAN, and has no notion of charge.", "Each energy has its own size correction, for the strain between the defect and its periodic copies, which the potential finds in a cell of 192 atoms. By a sum over point charges, the charge's interaction with its copies makes the barrier too high by about 0.6 eV divided by the static permittivity, which wasn't calculated.", "Fixed settings of the search for hops, unless a run says otherwise: BFGS relaxes the defect's forms to 0.015 eV/Å or for 150 steps, whichever comes first. A band starts with 5 to 9 images between its ends, and has springs of 1 eV/Å² and the improved tangent. FIRE moves it to 0.3 eV/Å or for 25 steps, and then, with its top image climbing and looser limits for the others, to 0.04 eV/Å or for 80 steps. A band that passes a resting place is split there. A top image that hasn't settled is then moved on its own, by BFGS. A hop is given up if its ends relax to other places, if over 0.12 eV/Å is left on its top image, or if an atom jumps over 2.2 Å between images. In a larger cell BFGS relaxes each form and saddle to 0.01 eV/Å or for 110 steps, with a saddle kept from moving along its band. Any band still running 120 minutes into the search is stopped, and so is any relaxation at 180 minutes.", "Fixed settings of DFT's correction of a hop: it takes up to 10 quasi-Newton steps, which start from the potential's force constants and move no atom over 0.2 Å. They end once the next is predicted to change the energy by under 0.02 eV, or 0.06 after the last that is allowed, and that change is added. A saddle whose first forces reach 0.15 eV/Å (rms) is also tested by a step off it, if any step is left.", "The remaining notes are on the crystal's structure and ground state.", "In a wide-gap oxide of Ti, V, Nb, Ta, Mo or W, the gap in r²SCAN is typically 0 to 15% below the measured edge of absorption, by our tests."], "caution": "Some of these results are doubtful; see the notes after them.", "structure": {"origin_choice": 2, "cell": {"a": 5.226, "c": 11.382}, "sites": [["Ca", "4a", 0, 0.25, 0.125], ["Mo", "4b", 0, 0.25, 0.625], ["O", "16f", 0.1505, 0.0075, 0.7098]], "relaxed_in": "r²SCAN", "starting_structure": "a measured one from the Crystallography Open Database"}, "values": {"barrier_eV": 0.57, "path_crosses_the_crystal": "along a, or along a like direction in a separate row", "hops_calculated_in_DFT": [{"between": "two like interstitial sites", "atoms_move_by_Å": [2.64, 2.61], "saddle_above_the_lowest_form_eV": 0.57}], "neighbours_of_the_ion_that_moves_farthest": {"at_the_limiting_saddle": "5 O at 2.17 to 2.28 Å and 3 Mo at 2.96 to 3.28 Å", "nearest_other_atom_there": "Ca at 2.94 Å", "nearest_O_there_had_they_not_moved": "1.77 to 2.47 Å", "nearest_O_when_it_is_on_its_lattice_site": "8 at 2.45 Å"}, "size_correction_in_the_barrier_eV": 0.06, "by_the_learned_potential_alone": {"barrier_eV": 0.55, "energies_along_the_limiting_hop_without_size_correction_eV": [0.02, 0.16, 0.4, 0.49, 0.41, 0.18, 0.02], "limiting_hop_bows_by_Å": 0.2}}, "ground_state": {"method": "r²SCAN", "program": "dft", "energy_above_hull_meV_per_atom": 0, "magnetic_order": "none"}, "notes_on_the_results": {"notes": ["As the potential relaxes it, without DFT, the interstitial is at (0.50, 0.25, 0.11), with 6 O at 2.16 to 2.29 Å and 3 Mo at 2.91 to 2.95 Å.", "On the potential's interstitial and saddle, r²SCAN found forces of 0.11 eV/Å (rms). Relaxing them in r²SCAN moved atoms by up to 0.03 Å. That took 1 step for the interstitial and 1 step for the saddle.", "Joining hops into one network in all three directions takes 1.96 eV, by a calculation that rests partly on structures which only the potential relaxed.", "In the supercell the potential has 0.49 eV for the saddle that limits its own easiest path, and on the same structures, with no atom moved, a second potential, PET-OMat, has 0.38 eV.", "The search follows a limited number of forms and hops, and can miss a lower path. Of 15 candidate hops, 11 were followed to a saddle, and 6 of those proved to be several hops in a row.", "The remaining notes are on the crystal's structure and ground state.", "Learned potentials relaxed some other structures of this formula and put them higher, and DFT didn't calculate them, so one may still be lower."]}, "run_times": {"this_property": ["The learned potential PET-MAD, relaxations and nudged elastic bands for an interstitial's hops (97 atoms, at least 11 paths, minima and saddles relaxed again with 193 atoms): 74 min on 16 vCPUs (AMD EPYC).", "The learned potential PET-MAD, finite-difference Hessian to precondition DFT's steps, 2 runs (97 atoms): 3.2 min each on 4 vCPUs (AMD EPYC).", "r²SCAN single point, 4 runs (97 atoms, 1 k-point, charged cell): 27 to 36 s each on 4 vCPUs (AMD EPYC), summing to 2.1 min.", "Together these used 20 vCPU-hours."]}}